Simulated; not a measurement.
{"formula": "Bi3O3(AsO4)", "space_group": "R3m", "property": "Raman spectrum", "method": {"name": "harmonic modes at Γ, from force constants, Born charges and Raman tensors by perturbation theory in r²SCAN, with Placzek's formula for a powder's areas at 532 nm and 300 K, off resonance", "program": "The DFT code, with our own scripts for the modes, their symmetries and their areas", "known_error": "In our tests on 40 insulators, half of 110 measured Raman lines were met within 1.4%, and nine in ten within 7%; the line of largest area was the one that is measured strongest in 8 of 10 crystals (whose spectra we took from memory), and no efficiency was set against a measured one."}, "notes": ["Strongest means of largest area. Widths aren't calculated, and a narrow line may stand taller.", "Only a few kinds of bond are examined in naming a mode's motion, so it may also stretch others.", "The vibrations are calculated without spin–orbit coupling, which can shift them with such heavy atoms.", "Stability away from Γ wasn't calculated.", "The remaining notes are on the crystal's structure and ground state.", "With spin–orbit coupling a gap in r²SCAN is usually too narrow, so it needn't be nearer the real one than the gap without."], "caution": "Some of these results are doubtful; see the notes after them.", "values": {"lines_allowed_by_symmetry": 17, "strongest_line_cm-1": 98, "strongest_line_percent_of_area": 24, "strongest_line_efficiency_1e-9_per_cm_per_sr": 610, "total_efficiency_1e-9_per_cm_per_sr": 2500, "lines": [{"frequency_cm-1": 42, "symmetry": "E", "area_percent_of_strongest": null, "kinetic_energy_and_motion": "Bi 89%"}, {"frequency_cm-1": 98, "symmetry": "E", "area_percent_of_strongest": 100, "kinetic_energy_and_motion": "O 39%, As 31%, Bi 30%; shifts AsO₄ groups"}, {"frequency_cm-1": 132, "symmetry": "A1", "area_percent_of_strongest": 50, "kinetic_energy_and_motion": "Bi 71%, O 21%"}, {"frequency_cm-1": 139, "symmetry": "A1", "area_percent_of_strongest": 65, "kinetic_energy_and_motion": "Bi 46%, As 29%, O 24%"}, {"frequency_cm-1": 142, "symmetry": "E", "area_percent_of_strongest": 26, "kinetic_energy_and_motion": "Bi 76%, O 22%"}, {"frequency_cm-1": 175, "symmetry": "E", "area_percent_of_strongest": 9, "kinetic_energy_and_motion": "O 88%"}, {"frequency_cm-1": 189, "symmetry": "E", "area_percent_of_strongest": 11, "kinetic_energy_and_motion": "O 88%"}, {"frequency_cm-1": 299, "symmetry": "E", "area_percent_of_strongest": 36, "kinetic_energy_and_motion": "O 89%; bends AsO₄ groups"}, {"frequency_cm-1": 305, "symmetry": "A1", "area_percent_of_strongest": 6, "kinetic_energy_and_motion": "O 90%"}, {"frequency_cm-1": 365, "symmetry": "E", "area_percent_of_strongest": 15, "kinetic_energy_and_motion": "O 88%; bends AsO₄ groups"}, {"frequency_cm-1": 375, "symmetry": "A1", "area_percent_of_strongest": 28, "kinetic_energy_and_motion": "O 91%; bends AsO₄ groups"}, {"frequency_cm-1": 395, "symmetry": "A1", "area_percent_of_strongest": 23, "kinetic_energy_and_motion": "O 80%, As 18%; stretches Bi–O"}, {"frequency_cm-1": 417, "symmetry": "E", "area_percent_of_strongest": 8, "kinetic_energy_and_motion": "O 86%; bends AsO₄ groups"}, {"frequency_cm-1": 598, "symmetry": "E", "area_percent_of_strongest": 8, "kinetic_energy_and_motion": "O 96%; stretches Bi–O"}, {"frequency_cm-1": 698, "symmetry": "A1", "area_percent_of_strongest": 6, "kinetic_energy_and_motion": "O 81%, As 19%; stretches As–O antisymmetrically"}, {"frequency_cm-1": 726, "symmetry": "E", "area_percent_of_strongest": 7, "kinetic_energy_and_motion": "O 81%, As 19%; stretches As–O antisymmetrically"}, {"frequency_cm-1": 773, "symmetry": "A1", "area_percent_of_strongest": 16, "kinetic_energy_and_motion": "O 99%; stretches As–O symmetrically"}], "optical_modes_by_where_symmetry_allows_them": {"Raman and infrared": "7A1 + 10E", "neither Raman nor infrared": "3A2"}, "mean_electronic_permittivity": 4.96}, "structure": {"cell": {"a": 7.977, "c": 9.29}, "sites": [["Bi", "9b", 0.1563, 0.8437, 0], ["As", "3a", 0, 0, 0.6456], ["O", "3a", 0, 0, 0.8309], ["O", "9b", 0.2083, 0.7917, 0.7457], ["O", "9b", 0.2177, 0.7823, 0.2473]], "relaxed_in": "r²SCAN", "starting_structure": "a calculated one, made by putting other elements into a structure from the Materials Project or the Crystallography Open Database and relaxing it with the learned potential PET-OMat"}, "ground_state": {"method": "r²SCAN", "program": "dft", "energy_above_hull_meV_per_atom": 57, "magnetic_order": "none"}, "notes_on_the_results": {"notes": ["Its lines under 50 cm⁻¹ aren't counted among the strongest, in the shares or in the efficiencies. They lie close to the laser's own line, and their areas go nearly as the inverse square of an unsure frequency. As calculated, and in percent of the strongest line above 50 cm⁻¹, the area is 23 at 42 cm⁻¹.", "For the three strongest lines above 50 cm⁻¹, the sites with at least 15% of the kinetic energy are: O3 (35%), As (31%) and Bi (30%) in the E line at 98 cm⁻¹; Bi (46%), As (29%) and O3 (17%) in the A1 line at 139 cm⁻¹; Bi (71%) in the A1 line at 132 cm⁻¹. An element's sites are numbered in the structure's order.", "With a least direct gap of only 2.71 eV in r²SCAN, the Raman strengths are rough, and in our test a gap of 1.2 eV gave ZnO the wrong strongest line. They grow fast as a gap narrows, so any error in the gap shows in them, and a laser of 2.33 eV that is near the real gap, or above it, gives other strengths, by resonance.", "Polar modes are given at their transverse frequencies, with only the Raman area that is scattered within about 15 cm⁻¹ of those. Their longitudinal and oblique waves scatter at other frequencies, up to 791 cm⁻¹, and are left out of the lines, the total and the shares.", "The remaining notes are on the crystal's structure and ground state.", "In a separate calculation of its elastic constants at 0 K, a strain lowered the structure's energy, so it came out mechanically unstable. These values are for it undistorted.", "Without spin–orbit coupling, a wide gap in r²SCAN of an oxide of Bi is typically within about 10% of the measured edge of absorption."]}, "run_times": {"this_property": ["r²SCAN DFPT Γ-point phonons, permittivity and Born charges with their ground state (11 atoms, 108 k-points, further k-points of its own for the field's response): 2.3 min on 4 vCPUs (Intel Xeon Platinum 8488C).", "r²SCAN DFPT Raman tensors and χ⁽²⁾ with their ground state (11 atoms, 4×4×4 k-mesh, 6×6×6 k-mesh for the density and further k-points of its own for the field's response): 52 s on 16 vCPUs (Intel Xeon).", "Together these used 23 vCPU-minutes."]}}